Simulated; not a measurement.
{"formula": "DyPSe3S", "space_group": "P-1", "property": "point defect", "of": {"defect": "Ni on Dy's site"}, "method": {"name": "r²SCAN+rVV10 supercell at one k-point, searched from several starting structures in PBEsol, corrected for its size, and set against HSE06's band edges", "program": "VASP 6.6.1, with our DFT code for the band edges and the permittivity, and pydefect 0.10.1 for the correction", "known_error": "Twenty-nine levels of Ti to Cu, nearly all in tetrahedral semiconductors, were 0.2 eV from measured ones on average, but both in gaps of over 3.5 eV were 0.8 too high; formation energies were 0.5 eV off for Schottky and Frenkel pairs, nearly all in halides, and a like calculation of neutral oxygen vacancies was 0.8 eV off."}, "notes": ["Charges from +1 to −3 were calculated, in a supercell of 48 atoms whose images lie 11.0 Å apart. There, at one mean-value k-point, away from Γ, VASP relaxed 26 defect structures with PBEsol, and then, with r²SCAN+rVV10, the best at each charge that the defect held. A relaxation stops, often at its first step in the second functional, once it is predicted to gain under 4 meV more in the first or 8 meV in the second, and that gain is counted. One that runs out of steps may have up to 50 meV left. The size correction (after Kumagai and Oba) uses a static permittivity of 5.5 to 10.9 by axis.", "Only the nearest neighbours are listed, so longer bonds may be left out.", "The remaining notes are on the crystal's structure and ground state.", "Dy is calculated as trivalent, with its 4f electrons held in the core, so their moment and levels are left out. Its PAW file is pslibrary's, regenerated with an added f projector that was set by agreement with VASP.", "The gap in r²SCAN+rVV10 is typically 20 to 30% too narrow, by our tests."], "caution": "Some of these results are doubtful; see the notes after them.", "structure": {"cell": {"a": 6.641, "b": 6.8, "c": 7.163, "alpha": 84.93, "beta": 88.43, "gamma": 80.18}, "sites": [["Dy", "2i", 0.2116, 0.1968, 0.0656], ["P", "2i", 0.3076, 0.7705, 0.7989], ["Se", "2i", 0.0737, 0.0423, 0.7344], ["Se", "2i", 0.1222, 0.5321, 0.7683], ["Se", "2i", 0.4267, 0.2612, 0.3841], ["S", "2i", 0.3951, 0.7777, 0.073]], "relaxed_in": "r²SCAN+rVV10", "starting_structure": "a calculated one from the Open Quantum Materials Database"}, "values": {"stable_charges": null, "transition_levels": null, "formation_energy_with_fermi_level_at_valence_band_top_eV": null, "formation_energy_with_fermi_level_in_mid_gap_eV": null}, "ground_state": {"method": "r²SCAN+rVV10", "program": "our DFT code", "energy_above_hull_meV_per_atom": 12, "magnetic_order_without_4f_moments": "none"}, "notes_on_the_results": {"notes": ["The band edges are HSE06's, by our DFT code, 2.1 eV apart. Aligned by the mean electrostatic potential, HSE06's valence-band top lies 0.29 eV below r²SCAN+rVV10's, and its conduction-band bottom 0.27 eV above r²SCAN+rVV10's, whose gap is 1.57 eV with the supercell's settings. The 4f electrons of Dy are held in the core, so any band edge, level or trapping that they would bring is left out. Unless it is said below, a deep level stays put while those edges move, so its depth changes by that edge's shift.", "The defect's levels aren't settled, since at a charge of +1 the whole cell rearranged. Started from the same rearrangement, the perfect supercell gains nothing that matters in PBEsol, so the rearrangement is the defect's own, and reaches too far for this cell.", "The study goes on without counting those runs of the defect, so none of the numbers below is settled. As the Fermi level rises through the gap, the defect's charge goes from +1 to 0, then −1. (+1/0) lies 0.21 eV above the valence-band top and 1.92 eV below the conduction-band bottom. (0/−1) lies 1.04 eV above the valence-band top and 1.09 eV below the conduction-band bottom.", "At a charge of −1, with two unpaired electrons and 77% of the atoms' spin on one Ni, it has 4 Se at 2.44 to 2.61 Å, 1 S at 2.49 Å and 1 P at 3.14 Å, where Dy had 2 S at 2.80 to 2.90 Å, 5 Se at 2.83 to 2.97 Å and 1 P at 3.41 Å (of which 1 Se is now 3.84 Å away and 1 S is now 3.82 Å away), and lies 0.6 Å off the site. At a charge of 0, with one unpaired electron and 75% of the atoms' spin on one Ni, it has 1 S at 2.29 Å, 4 Se at 2.36 to 2.50 Å and 1 P at 3.14 Å, where Dy had 2 S at 2.80 to 2.90 Å, 5 Se at 2.83 to 2.97 Å and 1 P at 3.41 Å (of which 1 Se is now 3.79 Å away and 1 S is now 3.83 Å away), and lies 0.6 Å off the site, and one Se atom has moved 0.8 Å towards the defect's site. At a charge of +1, it has 1 S at 2.29 Å, 4 Se at 2.32 to 2.47 Å and 1 P at 3.15 Å, where Dy had 2 S at 2.80 to 2.90 Å, 5 Se at 2.83 to 2.97 Å and 1 P at 3.41 Å (of which 1 Se is now 3.92 Å away and 1 S is now 3.80 Å away), and lies 0.7 Å off the site, and one Se atom has moved 0.8 Å towards the defect's site.", "Formation energy, not settled: 1.25 eV with the Fermi level in mid-gap (1.07 eV at the valence-band top and 0.19 eV at the conduction-band bottom), under the conditions of growth that favour the defect most, with chemical potentials, counted from the elements at 0 K, of −1.23 eV for Ni and −5.74 eV for Dy, in equilibrium with elemental Se, solid DyPSe₄ from OQMD and solid NiPSe₃ from the Materials Project. These energies put the crystal 12 meV per atom above its competing phases of other formulas, which is within the functional's error, so it is taken as level with them, which narrows the chemical potentials' range or fixes them.", "At a charge of 0 the defect can capture an electron from the conduction-band bottom, which frees 1.09 eV. Its luminescence isn't settled, since its levels aren't, so these numbers are only for information. The atoms then move, by 4.4 amu^½ Å in mass-weighted distance, and give 0.39 eV to phonons, so the emission peaks at 0.70 eV. Of that relaxation, 0.10 eV is the correction for the cell's size, mostly for the ions' polarisation beyond it. The motion and its forces are only those within the cell. By the forces that set off that motion, the phonons' mean energy is 30 meV, and so the Huang–Rhys factor is 13. That makes the band 0.25 eV wide at half its height in the cold, and 0.35 eV at 300 K. The two states' parabolas cross 0.31 eV up, which is the classical barrier to capture without light. Any error in HSE06's gap passes into these energies.", "At a charge of +1 at least one starting structure didn't settle, or rearranged the whole cell, and is left out. Where Ni has a partly filled d or f shell, its levels are less sure, since r²SCAN misplaces such a shell.", "These further numbers aren't settled. Another state at a charge of +1 isn't counted, since the whole cell rearranged. If it is counted, then by r²SCAN+rVV10's own states, at +1, 0, −1, −2 and −3, the uncounted state at a charge of +1 misses being stable by 0.01 eV."]}, "run_times": {"this_property": ["Our DFT code, r²SCAN single point (12 atoms, 36 k-points): 14 s on 4 vCPUs (Intel Xeon).", "Our DFT code, r²SCAN single point (12 atoms, 140 k-points): 19 s on 16 vCPUs (Intel Xeon).", "Our DFT code, r²SCAN single point with band energies, 2 runs (12 atoms, 36 k-points): 10 s (bands at 66 k-points) and 12 s (bands at 126 k-points) on 16 vCPUs (AMD EPYC).", "Our DFT code, r²SCAN single point with band energies, 2 runs (12 atoms): 24 s (36 k-points, bands at 15 k-points) and 33 s (60 k-points, bands at 4 k-points) on 4 vCPUs (Intel Xeon).", "Our DFT code, HSE06 single point with band energies (12 atoms, 36 k-points, bands at 5 k-points): 3.9 min on 16 vCPUs (AMD EPYC).", "Our DFT code, r²SCAN DFPT Γ-point phonons, permittivity and Born charges with their ground state (12 atoms, 48 k-points, 576-point k-mesh for the field's response in a reduced basis): 11 min on 16 vCPUs (AMD EPYC).", "pydefect, finite-size charge corrections, 31 runs: 2 to 5 s each on 4 vCPUs, summing to 1.8 min.", "Its runs, timed or not, include those on the perfect crystal, and any on an element, but not those behind its hull of competing phases."]}}